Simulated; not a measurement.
{"formula": "Sc4ZrAl", "space_group": "Cmmm", "property": "magnetic moments under pressure", "method": {"name": "r²SCAN, from cells of slightly less and more volume with the shape and atoms relaxed, at 0 K", "program": "dft", "known_error": "In our tests of r²SCAN on three strongly magnetic metals, the net moment's fall with pressure was within 12% of the measured one in two of them, but three times too small in YFe₂, and in 29 crystals whose d ln m/d ln V was 1 or more, another meta-GGA found no magnetic order in half, and typically differed by a factor of two in the rest."}, "caution": "The crystal's structure or ground state is in some doubt; see the notes after the results.", "structure": {"cell": {"a": 4.432, "b": 13.926, "c": 4.378}, "sites": [["Sc", "4i", 0, 0.3386, 0], ["Sc", "4j", 0, 0.1549, 0.5], ["Zr", "2a", 0, 0, 0], ["Al", "2c", 0.5, 0, 0.5]], "relaxed_in": "r²SCAN", "starting_structure": "a calculated one from the Alexandria database"}, "values": {"log_moment_slope_with_log_volume": 3.74, "hydrostatic_bulk_modulus_GPa": 66.8}, "ground_state": {"method": "r²SCAN", "program": "dft", "energy_above_hull_meV_per_atom": 67, "magnetic_order": "antiferromagnetic"}, "notes_on_the_results": {"notes": ["With 2% less and more volume (steps of 0.02 in ln V), and the shape and atoms relaxed, in the same magnetic order, the pressure changes by +1.38 and −1.29 GPa, which is a bulk modulus of 66.8 GPa. Each 1% of volume changes a by 0.36%, b by 0.29% and c by 0.36%.", "The integral of the spin density's size, which is 0.15 μB per atom, changes by −7.43% when squeezed and by +7.55% when stretched, so d ln m/d ln V is 3.74.", "The remaining notes are on the crystal's structure and ground state.", "Only some starts reach its moments, and DFT often gives such a metal moments that the real one lacks, so this one's may not be real."]}, "run_times": {"this_property": ["r²SCAN relaxation in a fixed cell, 6 runs (12 atoms, 400 k-points, spin-polarised): from 34 s (2 steps) to 87 s (3 steps) on 16 vCPUs (Intel Xeon), summing to 5.7 min."]}}